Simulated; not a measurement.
{"formula": "MoN2F4", "space_group": "P-1", "property": "band gap", "method": {"name": "HSE06, without phonons or spin–orbit coupling", "program": "dft", "known_error": "In our one test on a magnet of a 4d or 5d metal HSE06's gap was about 2 eV wider than the measured one, and in 44 magnetic insulators of 3d metals it missed by 0.7 eV on average."}, "notes": ["Those differ slightly, which adds to the error of any difference between the runs, and can by itself fail a check.", "Whether the gap is direct is judged in the zone of the magnetic cell, which is 4 times as large as the crystal's primitive cell and folds its bands.", "An atomic sphere holds only a third to three quarters of a 4d or 5d ion's spin.", "The remaining notes are on the crystal's structure and ground state.", "r²SCAN+U+rVV10 can choose the wrong magnetic order, or give one to a crystal that really has none."], "caution": "The crystal's structure or ground state is in some doubt; see the notes after the results.", "structure": {"cell": {"a": 3.276, "b": 4.461, "c": 8.276, "alpha": 114.96, "beta": 91.38, "gamma": 91.27}, "sites": [["Mo", "1a", 0, 0, 0], ["N", "2i", 0.5389, 0.1103, 0.4897], ["F", "2i", -0.0034, 0.7877, 0.1535], ["F", "2i", 0.4999, 0.7358, 0.8681]], "relaxed_in": "r²SCAN+U+rVV10 (U = 2.7 eV on Mo)", "starting_structure": "a calculated one from the Alexandria database"}, "values": {"band_gap_eV": 2.32, "gap_type": "indirect, but nearly direct", "least_direct_gap_eV": 2.34, "sizes_of_the_largest_moments_within_atomic_spheres_μB": {"Mo": 1.03}}, "ground_state": {"method": "r²SCAN+U+rVV10", "program": "dft", "energy_above_hull_meV_per_atom": 70, "band_gap_eV": 1.89, "magnetic_order": "antiferromagnetic"}, "notes_on_the_results": {"notes": ["The remaining notes are on the crystal's structure and ground state.", "The gap in r²SCAN+U+rVV10 may be too narrow, but a U on Mo or W can also open a gap in a crystal that is really a metal.", "A U works against bonds between atoms of Mo or W, and favours moments in their place: in our tests with r²SCAN, it removed the pairs of MoO₂'s measured structure, and took the real La₂Mo₂O₇ from 9 to 67 meV per atom above the hull. Here such atoms have moments and lie near enough to bond, so those moments, the structure and any gap may be false, and the crystal may seem more stable than it is."]}, "run_times": {"this_property": ["HSE06 single point with band energies (28 atoms, 24 k-points, bands at 6 k-points, spin-polarised): 86 s on 32 vCPUs (AMD EPYC).", "PBEsol+U single point, 2 runs (28 atoms, 10 k-points, spin-polarised): 11 to 17 s each on 4 vCPUs (AMD EPYC).", "PBEsol+U search for the lowest filling of the orbitals (28 atoms, 10 k-points, spin-polarised, light settings): 1.9 min on 4 vCPUs (AMD EPYC).", "HSE06 single point with band energies (28 atoms, 24 k-points, bands at 6 k-points, spin-polarised): 8.6 min on 32 vCPUs (AMD EPYC).", "Together these used 5.5 vCPU-hours."]}}